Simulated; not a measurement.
{"formula": "Ca4Ni2Ga3", "space_group": "C2/m", "property": "electric field gradients and quadrupole couplings", "method": {"name": "r²SCAN", "program": "our DFT code", "known_error": "In our tests on 74 crystals, 83 quadrupole couplings of various elements lay typically 10% from the measured ones, and within 25% four times in five, though small ones can be far off."}, "notes": ["The gradients are for atoms at rest. Vzz is the tensor's principal value of largest size. A coupling is the size of eQVzz/h, for the isotope's tabulated quadrupole moment Q (Stone, IAEA, INDC(NDS)-0833, 2021). A site's number counts its element's sites in the structure's order.", "The gradient at Ni is less sure than the known error says. In our repeats of gradients over 0.3 × 10²¹ V/m² that passed our other checks, our DFT code's and VASP's sizes differed by over a quarter at 17 of 48 sites of Ni and 12 of 44 of Ir, against 4% of all others."], "caution": "Some of these results are doubtful; see the notes after them.", "structure": {"cell": {"a": 15.626, "b": 3.858, "c": 7.116, "beta": 109.05}, "sites": [["Ca", "4i", 0.2303, 0, 0.1875], ["Ca", "4i", 0.4233, 0, 0.6178], ["Ni", "4i", 0.4158, 0, 0.0518], ["Ga", "2a", 0, 0, 0], ["Ga", "4i", 0.0997, 0, 0.7473]], "relaxed_in": "r²SCAN", "starting_structure": "a calculated one from the Alexandria database"}, "values": {"sites": {"Ca1": {"Vzz_1e21_V_per_m2": 2.24, "asymmetry": 0.54, "isotope": "43Ca", "quadrupole_coupling_size_MHz": 2.21, "highest_NQR_line_MHz": 0.459}, "Ca2": {"Vzz_1e21_V_per_m2": -2.12, "asymmetry": 0.39, "isotope": "43Ca", "quadrupole_coupling_size_MHz": 2.09, "highest_NQR_line_MHz": 0.442}, "Ni": {"Vzz_1e21_V_per_m2": -1.72, "asymmetry": 0.97, "isotope": "61Ni", "quadrupole_coupling_size_MHz": 6.72, "highest_NQR_line_MHz": 3.85}, "Ga1": {"Vzz_1e21_V_per_m2": 8.38, "asymmetry": 0.9, "Vzz_axis": "at 89° to its shortest bond (to Ni)", "isotope": "69Ga", "quadrupole_coupling_size_MHz": 34.7, "highest_NQR_line_MHz": 19.5}, "Ga2": {"Vzz_1e21_V_per_m2": 3.57, "asymmetry": 0.71, "Vzz_axis": "at 89° to its shortest bond (to Ni)", "isotope": "69Ga", "quadrupole_coupling_size_MHz": 14.8, "highest_NQR_line_MHz": 7.98}}}, "ground_state": {"method": "r²SCAN", "program": "our DFT code", "energy_above_hull_meV_per_atom": 68, "magnetic_order": "none"}, "notes_on_the_results": {"notes": ["At Ga2, a coarser mesh of k-points changes the gradient by 7%.", "By Löwdin's projections, Ga1's p orbital along the axis of Vzz holds 0.85 electrons, and the two across it 0.88 each on average; Ga2's p orbital along the axis of Vzz holds 0.88 electrons, and the two across it 0.87 each on average. These counts move charge from anions to cations, so they compare only between sites with like neighbours, and to about 0.03 electron. In our tests an imbalance of under 0.2 electron followed the gradient poorly.", "At Ca1, Ca2 and Ni, a coarser mesh of k-points may change the gradient by up to a quarter, or by 0.04 × 10²¹ V/m² where it is small.", "Where the asymmetry is near 1, Vzz's sign and axis say little."]}, "run_times": {"this_property": ["Our DFT code, r²SCAN single point with electric field gradients, 2 runs (9 atoms): 25 s (972 k-points) and 51 s (2,160 k-points) on 16 vCPUs (AMD EPYC).", "Our DFT code, r²SCAN single point (9 atoms, 450 k-points): 18 s on 16 vCPUs (AMD EPYC).", "Together these used 25 vCPU-minutes."]}}